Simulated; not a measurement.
{"formula": "HgIn4As4Se", "space_group": "R3m", "property": "plasma frequency and Fermi velocity", "method": {"name": "r²SCAN+rVV10", "program": "The DFT code and BoltzTraP2 26.3.1", "known_error": "In our tests on 28 metals, its plasma frequencies missed the measured ones by 13% in the median and were mostly too high, most of all in the magnets Fe and FeSn, at 1.7 and 2.6 times the measured."}, "caution": "Some of these results are doubtful; see the notes after them.", "structure": {"cell": {"a": 4.305, "c": 52.924}, "sites": [["Hg", "3a", 0, 0, 0], ["In", "3a", 0, 0, 0.1972], ["In", "3a", 0, 0, 0.3978], ["In", "3a", 0, 0, 0.5965], ["In", "3a", 0, 0, 0.7975], ["As", "3a", 0, 0, 0.0483], ["As", "3a", 0, 0, 0.2471], ["As", "3a", 0, 0, 0.4477], ["As", "3a", 0, 0, 0.8474], ["Se", "3a", 0, 0, 0.6457]], "relaxed_in": "r²SCAN+rVV10", "starting_structure": "a calculated one, made by putting other elements into a structure from the Materials Project or the Crystallography Open Database and relaxing it with the learned potential PET-OMat"}, "values": {"plasma_frequency_eV": null, "rms_fermi_velocity_1e5_m_per_s": null, "resistivity_times_mean_free_path_1e-16_ohm_m2": null}, "ground_state": {"method": "r²SCAN+rVV10", "program": "dft", "energy_above_hull_meV_per_atom": 10, "magnetic_order": "none"}, "notes_on_the_results": {"notes": ["BoltzTraP2 interpolated the bands from 1633 irreducible k-points. The sums over the Fermi surface are at 300 K, without spin–orbit coupling. The plasma frequency is Drude's, unscreened. All electrons are taken to have one mean free path λ, which isn't calculated. Correlations that make electrons heavier are left out. The figures below failed a check, so they are only a guide, and aren't given as values.", "The plasma frequency is 0.15 eV in the ab plane and 0.14 along c, with a root mean square of 0.15. The root-mean-square velocity is 6.15 × 10⁵ m/s.", "The resistivity times λ is 18000 × 10⁻¹⁶ Ω m² in the ab plane and 25000 along c, with a harmonic mean of 20000. A product of over 999 isn't given as a value, since it is only rough, and the k-mesh's noise can make it far too low.", "With under 0.02 states per eV and atom at the Fermi level the sums are unsure, since the k-meshes may miss or misjudge such small pockets of carriers. The valence and conduction bands overlap by next to nothing, if at all, so the number of carriers depends strongly on the temperature.", "These figures aren't settled: between the two densest k-meshes that were used, the lowest, the middle and the highest plasma frequency differ by 0.02, 0.01 and 0.01 eV, and their root mean square by 9%.", "A plasma frequency under 0.2 eV may be mostly the k-mesh's noise.", "These figures fail our check of the slopes at some points, where the interpolated ones are about 11% too steep.", "The remaining notes are on the crystal's structure and ground state.", "The ground state's bands, in r²SCAN+rVV10, touch or overlap only slightly, and that functional can close a real gap."]}, "run_times": {"this_property": ["r²SCAN+rVV10 single point with band energies, 9 runs (10 atoms, 196 k-points): from 10 s (bands at 33 k-points) to 5.3 min (bands at 1,633 k-points) on 16 vCPUs (AMD EPYC), summing to 11 min.", "BoltzTraP2, band interpolation and Boltzmann transport, 5 runs (10 atoms): from 2 s (5 bands, 72 irreducible k-points) to 15 s (5 bands, 1,633 irreducible k-points) on 4 vCPUs (Intel Xeon), summing to 27 s.", "Together these used 2.9 vCPU-hours."]}}